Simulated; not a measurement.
{"formula": "FeRhSb4", "space_group": "P-1", "property": "magnetic ground state among collinear orders", "method": {"name": "r²SCAN", "program": "dft", "known_error": "On metals of V to Ni other than oxides and halides in our tests, it told rightly whether a magnet has a net moment or is an antiferromagnet in 82 of 96, made strong magnets' net moments 14% too large on average, and gave moments to 13 of 22 that have no magnetic order. Its competing phases and elements may have used any of our builds. Put on one zero, their energies agreed within 0.13 meV per atom in nine of ten, but about one magnetic run in fifty ended in another state."}, "notes": ["The moments are spins alone, and a site's is that within a sphere whose radius is about 0.4 of its atom's shortest bond.", "A label such as Sb1 counts that element's sites, in the structure's order.", "The values with spin–orbit coupling rest on a further run, with no atom moved and the spins started along c. All the others leave it out.", "r²SCAN puts the magnetic metals Cr, Fe and Co too low in energy beside many of their compounds, so one that has been made can seem unstable, most of all where that element is among its competing phases.", "Plain r²SCAN's moments in the antiferromagnetic metals that we tested were about right where the measured ones are large, but 1 to 2 μB too high where those are about 2 μB or less. Plain r²SCAN also gives moments, small or large, to many metals that have no magnetic order."], "caution": "Some of these results are doubtful; see the notes after them.", "values": {"magnetic_order": "antiferromagnetic", "kind_of_order_is_decided_in_this_method": true, "net_moment_μB_per_formula_unit": 0.0, "site_moments_μB": {"Fe": [1.9, -1.9], "Sb1": [0.03, -0.03]}, "with_spin_orbit": {"sizes_of_spin_moments_μB": {"Fe": 1.9}}, "without_it_on_the_same_k_points": {"sizes_of_spin_moments_μB": {"Fe": 1.9}}, "list_of_orders_from_another_structure_or_filling": [{"order": "spins opposed in half of the Fe–Fe pairs at 3.41 Å, none at 5.72 Å and all at 6.57 Å", "energy_meV_per_magnetic_atom": -24}, {"order": "the ground state's order (spins opposed in half of the Fe–Fe pairs at 3.41 Å, half at 5.72 Å and all at 6.57 Å)", "energy_meV_per_magnetic_atom": -17.5}, {"order": "spins opposed in none of the Fe–Fe pairs at 3.41 Å, half at 5.72 Å and all at 6.57 Å", "energy_meV_per_magnetic_atom": -12.2}, {"order": "spins opposed in none of the Fe–Fe pairs at 3.41 Å, all at 5.72 Å and all at 6.57 Å", "energy_meV_per_magnetic_atom": -10.8}, {"order": "parallel spins (1.4 μB on Fe)", "energy_meV_per_magnetic_atom": 0}, {"order": "spins opposed in all of the Fe–Fe pairs at 3.41 Å, none at 5.72 Å and all at 6.57 Å", "energy_meV_per_magnetic_atom": 3.4}]}, "structure": {"cell": {"a": 6.57, "b": 6.674, "c": 6.688, "alpha": 62.6, "beta": 89.82, "gamma": 89.92}, "sites": [["Fe", "2i", 0.0008, 0.2514, 0.2372], ["Rh", "2i", 0.5, 0.275, 0.7221], ["Sb", "2i", 0.1371, 0.1563, 0.6388], ["Sb", "2i", 0.1378, 0.6446, 0.1608], ["Sb", "2i", 0.3566, 0.6633, 0.6666], ["Sb", "2i", 0.3601, 0.145, 0.1409]], "relaxed_in": "r²SCAN", "starting_structure": "a calculated one, made by putting other elements into a structure from the Materials Project or the Crystallography Open Database and relaxing it with the learned potential PET-OMat"}, "ground_state": {"method": "r²SCAN", "program": "dft", "energy_above_hull_meV_per_atom": 90}, "notes_on_the_results": {"notes": ["By their coarse meshes of k-points, the list's energies can be several meV off.", "The runs in the list of orders had another structure, spin state or filling of the orbitals than the ground state, so their energies don't measure the coupling of its spins.", "The crystal's relaxation began in space group P2/m with 6 atoms in the primitive cell, and didn't keep that symmetry.", "Spins are opposed in all of the Fe–Fe pairs at 3.37 Å and in none at 3.57 Å. The spins form (101) layers 2.1 to 2.3 Å apart, two up and two down.", "This is the lowest state found from 17 collinear starts. The list's distances and energies, per Fe, are from rougher runs with fewer k-points, on the structure to which parallel spins first relaxed. With the two compared states relaxed and with the full k-points, this state lies 8.9 meV per Fe below parallel spins. The order that is lowest in the list ends 27 meV per Fe above this one. The list leaves out further states, from −9.3 up.", "Parallel spins gain 44 meV per Fe by a distortion that changes the crystal's symmetry, to which an opposed order led, and the comparison allows for that."]}}